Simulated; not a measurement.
{"formula": "MgZnO2", "space_group": "P3m1", "property": "Seebeck coefficient against doping and temperature", "of": {"carriers": "holes"}, "method": {"name": "Boltzmann equation at a constant relaxation time, on r²SCAN's bands with spin–orbit coupling", "program": "The DFT code and BoltzTraP2 26.3.1"}, "notes": ["BoltzTraP2 interpolated the bands from 151 k-points that symmetry leaves distinct, and misses further points near the edges by about 1 meV.", "Each mass is that of one parabolic band with as many holes and the same conductivity or Seebeck coefficient.", "While one sign of carrier conducts, the coefficient depends on how the relaxation time changes with energy, and not on its length. The second set of values has scattering in proportion to the density of states, which in doped crystals missed measurements by more, nearly always falling short, and sometimes had the wrong sign.", "Doping only moves the Fermi level in the static crystal's bands, which is crude at 10²¹ per cm³. Phonon drag and polarons are left out, and whether the crystal can be so doped or so heated isn't calculated.", "The remaining notes are on the crystal's structure and ground state.", "The gap of an oxide of Zn, Cd, In or tetravalent Sn in r²SCAN is often half the real one."], "caution": "Some of these results are doubtful; see the notes after them.", "values": {"net_doping_per_cm3": [1e+18, 1e+19, 1e+20, 1e+21], "seebeck_coefficient_microvolt_per_K": {"300 K": [677, 480, 288, 117], "600 K": [763, 565, 368, 175], "900 K": [805, 607, 409, 213]}, "seebeck_coefficient_with_scattering_by_density_of_states_microvolt_per_K": {"300 K": [583, 387, 210, 95], "600 K": [713, 515, 321, 147], "900 K": [766, 567, 370, 180]}, "seebeck_coefficient_by_axis_microvolt_per_K": {"a": {"300 K": [678, 481, 289, 118], "600 K": [763, 565, 367, 174], "900 K": [803, 605, 407, 211]}, "c": {"300 K": [641, 444, 252, 102], "600 K": [770, 573, 378, 210], "900 K": [872, 675, 478, 297]}}, "conductivity_over_relaxation_time_1e18_per_ohm_m_s": {"300 K": [0.014, 0.14, 1.3, 13], "600 K": [0.013, 0.13, 1.3, 13], "900 K": [0.012, 0.12, 1.2, 12]}, "conductivity_over_relaxation_time_by_axis_1e18_per_ohm_m_s": {"a": {"300 K": [0.02, 0.2, 2.0, 20], "600 K": [0.019, 0.19, 1.9, 19], "900 K": [0.018, 0.18, 1.8, 18]}, "c": {"300 K": [0.0011, 0.011, 0.1, 0.74], "600 K": [0.00085, 0.0085, 0.084, 0.8], "900 K": [0.00097, 0.0097, 0.097, 1.0]}}, "fermi_level_below_the_valence_band_top_eV": {"300 K": [-0.13, -0.07, -0.01, 0.09], "600 K": [-0.32, -0.2, -0.08, 0.06], "900 K": [-0.54, -0.36, -0.18, 0.02]}, "conductivity_mass_in_electron_masses": {"300 K": [2.1, 2.1, 2.1, 2.1], "600 K": [2.2, 2.2, 2.2, 2.2], "900 K": [2.3, 2.3, 2.3, 2.3]}, "seebeck_mass_in_electron_masses": {"300 K": [4.2, 4.2, 4.3, 4.4], "600 K": [4.0, 4.0, 4.0, 3.9], "900 K": [3.7, 3.7, 3.7, 3.6]}, "highest_power_factor_over_relaxation_time_1e10_W_per_m_K2_s": {"300 K": 19, "600 K": 39, "900 K": 55}, "doping_at_that_power_factor_per_cm3": {"300 K": 7e+20, "600 K": 1e+21, "900 K": 1e+21}, "seebeck_coefficient_at_that_power_factor_microvolt_per_K": {"300 K": 142, "600 K": 175, "900 K": 213}, "gap_of_these_bands_eV": 2.29}, "structure": {"cell": {"a": 3.261, "c": 5.128}, "sites": [["Mg", "1a", 0, 0, 0], ["Zn", "1b", "1/3", "2/3", 0.4939], ["O", "1a", 0, 0, 0.6131], ["O", "1b", "1/3", "2/3", 0.1078]], "relaxed_in": "r²SCAN", "starting_structure": "a calculated one from the Materials Project"}, "ground_state": {"method": "r²SCAN", "program": "dft", "energy_above_hull_meV_per_atom": 53, "magnetic_order": "none"}, "notes_on_the_results": {"notes": ["The bands have a gap of 2.29 eV, against a gap of 2.31 eV without spin–orbit coupling.", "Within 0.3 eV of their top, the valence bands have maxima at Γ (one valley), at Γ (one valley, 0.04 eV lower) and at Γ (one valley, 0.28 eV lower).", "The values without an axis are for grains of all orientations side by side. It can conduct under 5% as well along c as it does at best, so the coefficient there is of little use.", "The highest power factor is sought among the dopings of 10¹⁷ to 10²¹ per cm³ that give the coefficient the carriers' own sign, and leave the Fermi level within 0.5 eV of the gap. At 600 and 900 K it is still rising at one of those limits."], "on_the_method": {"known_error": "In our only tests with gaps over 1 eV in r²SCAN, on three oxides and TiCoSb, whose gaps reach 2.2 eV, it fell short of all 14 measured coefficients, typically by a third."}}, "run_times": {"this_property": ["r²SCAN+SOC single point with band energies, 3 runs (4 atoms, 240 k-points): from 10 s (bands at 18 k-points) to 28 s (bands at 101 k-points) on 4 vCPUs, summing to 52 s.", "BoltzTraP2, band interpolation and Boltzmann transport (4 atoms, 8 bands, 151 irreducible k-points): 11 s on 4 vCPUs (AMD EPYC).", "BoltzTraP2, band interpolation and search for valleys (4 atoms, 8 bands, 151 irreducible k-points): 9 s on 4 vCPUs (AMD EPYC).", "Together these used 4.8 vCPU-minutes."]}}